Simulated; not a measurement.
{"formula": "MnTa3S8", "space_group": "P6_3mc", "property": "orbital make-up of the electronic states", "method": {"name": "r²SCAN, with Löwdin's projections of the states", "program": "our DFT code", "known_error": "In our tests on 61 crystals, our DFT code and VASP agreed within 0.05 eV on a centre and 1 point on a share nine times in ten, but another choice of orbitals often changes a share by 10 to 60% of itself, and typically moves a centre by 0.1 eV, or by 0.3 for an early metal's d and 0.7 for a metal's p."}, "notes": ["Our DFT code projects the states on free atoms' orbitals, made orthogonal by Löwdin's method, and our own script averages over energy, so counts and shares are approximate.", "The values leave out spin–orbit coupling.", "The remaining notes are on the crystal's structure and ground state.", "Without a U, r²SCAN can turn an insulating sulfide or selenide with moments into a metal, as r²SCAN did GaV₄S₈ in our tests, though most such metals had no gap in HSE06 either.", "r²SCAN can give a metal moments that are too large, or that the real one lacks, and can choose the wrong order."], "structure": {"cell": {"a": 6.937, "c": 11.701}, "sites": [["Mn", "2b", "1/3", "2/3", 0], ["Ta", "6c", 0.1664, 0.8336, 0.2534], ["S", "2a", 0, 0, 0.128], ["S", "2b", "1/3", "2/3", 0.3781], ["S", "6c", 0.1655, 0.8345, 0.8702], ["S", "6c", 0.4966, 0.5034, 0.1286]], "relaxed_in": "r²SCAN", "starting_structure": "a calculated one from the Alexandria database"}, "values": {"filled_shells": null, "shares_at_the_fermi_level_percent": null}, "ground_state": {"method": "r²SCAN", "program": "our DFT code", "energy_above_hull_meV_per_atom": 27, "magnetic_order": "ferromagnetic"}, "notes_on_the_results": {"notes": ["A run for this analysis departs from the ground state's: a moment differs by 0.25 μB. So one of the two isn't converged, or they are in different states. For that reason its figures, which follow, don't count as the crystal's values. Filled states per atom, of the shells that this analysis covers, with their centre, and in brackets their mean energies around the 10% and the 90% mark: Mn 3d, 5.3 electrons at −3.29 eV (−4.93 to −1.24); Ta 5d, 3.6 electrons at −4.43 eV (−10.87 to −1.14); S 3p, 4.5 electrons at −3.60 eV (−5.66 to −1.49). Energies are from the Fermi level, and states are counted down to −12 eV, or −17 for Ta 5d and S 3p. A shell may have gaps between its marks, and a little weight in a distant band can pull either one far out.", "A run for this analysis departs from the ground state's: a moment differs by 0.25 μB. So one of the two isn't converged, or they are in different states. For that reason its figures, which follow, don't count as the crystal's values. States at the Fermi level, per eV and per atom of each element: Mn 3d 0.143, Ta 5d 0.704 and S 3p 0.122. So the states there are 4% Mn 3d, 61% Ta 5d, 28% S 3p and 7% in other orbitals. All the states, of both spins, per eV and atom: 0.289 at the Fermi level. Below it they average 0.312 over 0.3 eV and 0.299 over 1.5 eV, and above it 0.341 and 0.430. Within 1.5 eV of the Fermi level, and averaged over about 0.1 eV, that density is highest (0.68) at +1.40 eV. It is lowest (0.033) at −0.90 eV."]}, "run_times": {"this_property": ["Our DFT code, r²SCAN single point with density of states, 2 runs (24 atoms, 726-point k-mesh for the density of states, spin-polarised): 2.0 min (405 k-points) and 2.4 min (108 k-points) on 16 vCPUs."]}}